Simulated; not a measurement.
{"formula": "Li4InAsO6", "space_group": "C2", "property": "point defect", "of": {"defect": "Mg on Li's site", "site": ["Li", "2b", 0, 0.819, 0.5]}, "method": {"name": "r²SCAN supercell at one k-point, searched from several starting structures in PBEsol, corrected for its size, and set against HSE06's band edges", "program": "VASP 6.6.1, with our DFT code for the band edges and the permittivity, and pydefect 0.10.1 for the correction"}, "notes": ["The remaining notes are on the crystal's structure and ground state.", "The gap in r²SCAN is typically 20 to 30% too narrow, by our tests."], "caution": "Some of these results are doubtful; see the notes after them.", "structure": {"cell": {"a": 5.172, "b": 9.079, "c": 5.083, "beta": 109.05}, "sites": [["Li", "2a", 0, 0, 0], ["Li", "2a", 0, 0.2927, 0], ["Li", "2a", 0, 0.6666, 0], ["Li", "2b", 0, 0.819, 0.5], ["In", "2b", 0, 0.4836, 0.5], ["As", "2b", 0, 0.152, 0.5], ["O", "4c", 0.218, 0.0094, 0.729], ["O", "4c", 0.2222, 0.1524, 0.2791], ["O", "4c", 0.2166, 0.2977, 0.7289]], "relaxed_in": "r²SCAN", "starting_structure": "a calculated one from the Open Quantum Materials Database"}, "values": {"host_band_gap_eV": 4.89, "stable_charges": null, "transition_levels": [{"charges": "+1/0", "above_valence_band_eV": null, "below_conduction_band_eV": null}, {"charges": "0/-1", "above_valence_band_eV": null, "below_conduction_band_eV": null}], "formation_energy_with_fermi_level_at_valence_band_top_eV": {"+1": -2.66, "0": null, "-1": 5.39}, "formation_energy_with_fermi_level_in_mid_gap_eV": -0.21, "growth_for_these_energies": {"favours_the_defect": "most", "chemical_potentials_from_elements_at_0_K_eV": {"Mg": -3.19, "Li": -1.79}, "in_equilibrium_with": ["the phases into which the crystal would decompose, in its place", "solid Li₃AsO₄ from the Materials Project", "solid LiInO₂ from the Materials Project", "solid InAs from the Materials Project", "solid In₂O₃ from the Materials Project", "solid MgO from the Materials Project"]}, "unpaired_electrons": {"+1": 0, "0": 1, "-1": 0}}, "ground_state": {"method": "r²SCAN", "program": "our DFT code", "energy_above_hull_meV_per_atom": 89, "magnetic_order": "none"}, "notes_on_the_results": {"notes": ["Charges from +1 to −1 were calculated, in a supercell of 96 atoms whose images lie 10.2 Å apart. There, at one mean-value k-point, away from Γ, VASP relaxed 13 defect structures with PBEsol, and then, with r²SCAN, the best at each charge that the defect held. A relaxation stops, often at its first step in the second functional, once it is predicted to gain under 4 meV more in the first or 8 meV in the second, and that gain is counted. One that runs out of steps may have up to 50 meV left. The size correction (after Kumagai and Oba) uses a static permittivity of 12.1 to 18.3 by axis. Of three sites it is on the one that is lowest at a charge of +1, by 0.05 and 0.13 eV in PBEsol. Its other charges were started only there, and on another site its levels may differ. Of the four sites that Li has, only three were calculated.", "Aligned by the mean electrostatic potential, HSE06's valence-band top lies 0.82 eV below r²SCAN's, and its conduction-band bottom 0.29 eV above r²SCAN's, whose gap is 3.78 eV with the supercell's settings. Unless it is said below, a deep level stays put while those edges move, so its depth changes by that edge's shift.", "The charges' crossing (+1/−1) lies 4.02 eV above the valence-band top.", "At a charge of +1, it has 6 O at 2.10 Å, where Li had 6 O at 2.14 to 2.18 Å. At a charge of −1, it has 6 O at 2.05 to 2.16 Å, where Li had 6 O at 2.14 to 2.18 Å. At a charge of 0 the defect has the localised electron. 29% of its orbital is on one As, with 57% in all on five O nearby. The As's 6 bonds to O, of 1.83 to 1.91 Å, lengthen by between 0.02 and 0.35 Å.", "These energies put the crystal 89 meV per atom above its competing phases of other formulas, so it is taken as level with them, which narrows the chemical potentials' range or fixes them.", "The following capture's numbers are only for information, and aren't settled, since the energy of one of its two charges isn't. At a charge of 0 the defect can capture a hole from the valence-band top, which frees 3.70 eV. The atoms then move, by 2.1 amu^½ Å in mass-weighted distance, and give 1.96 eV to phonons, so the emission peaks at 1.73 eV. Of that relaxation, 0.47 eV is the correction for the cell's size, mostly for the ions' polarisation beyond it. The motion and its forces are only those within the cell. By the forces that set off that motion, the phonons' mean energy is 59 meV, and so the Huang–Rhys factor is 33. That makes the band 0.80 eV wide at half its height in the cold, and 0.89 eV at 300 K. The two states' parabolas cross 0.38 eV up, which is the classical barrier to capture without light. Any error in HSE06's gap passes into these energies.", "At a charge of 0 the electron is loosely trapped. In our tests such ones came out up to 1.1 eV deeper than in HSE06, so that charge's energy and levels aren't settled.", "These numbers aren't settled, and are only for information. The charges that came out stable are +1, 0 and −1. With the Fermi level at the valence-band top, the formation energy came out at 1.04 eV at a charge of 0. A localised carrier's energy is from an orbital of the distorted cell without it, and moves with its band edge from r²SCAN to HSE06. Counted from the valence-band top, the runs put the level (+1/0) at 3.69 eV and the level (0/−1) at 4.35 eV.", "O₂ is taken as no richer than at 1000 K and 1 bar, and all else is at 0 K. With the Fermi level less than 2.66 eV above the valence-band top its energy is below zero, so it would form until it had pushed the Fermi level back. No growth is in equilibrium with so unstable a crystal. Its own atoms' chemical potentials are on average 0.09 eV higher than those that are used, and one element's may be many times that, which would shift the formation energies, but not the levels.", "Only the nearest neighbours are listed, so longer bonds may be left out. HSE06 often makes so wide a gap too narrow, by a few tenths of an eV or, in the widest, by over 2 eV, so levels may lie further from one edge or both than is given, and one just inside the true gap may be missed. The edges' error also passes into the formation energies of charged states, and of those with a shallow or localised carrier."], "on_the_method": {"known_error": "Twenty donors' levels were 0.15 eV from measured ones on average, but the seven deeper than 0.1 eV were 0.4 off and the worst 1.4; formation energies were 0.5 eV off for Schottky and Frenkel pairs, nearly all in halides, and a like calculation of neutral oxygen vacancies was 0.8 eV off."}}, "run_times": {"this_property": ["Our DFT code, r²SCAN single point (12 atoms, 100 k-points): 17 s on 4 vCPUs (Intel Xeon).", "Our DFT code, HSE06 single point with band energies (12 atoms, 48 k-points, bands at 1 k-point): 2.2 min on 16 vCPUs (Intel Xeon).", "Our DFT code, r²SCAN single point with band energies (12 atoms, 192 k-points, bands at 4 k-points): 28 s on 4 vCPUs (Intel Xeon).", "Our DFT code, r²SCAN DFPT Γ-point phonons, permittivity and Born charges with their ground state (12 atoms, 100 k-points, further k-points of its own for the field's response): 37 s on 16 vCPUs (Intel Xeon).", "pydefect, finite-size charge corrections, 16 runs: 1 to 3 s each on 4 vCPUs (AMD EPYC), summing to 30 s.", "Its runs, timed or not, include those on the perfect crystal, and any on an element, but not those behind its hull of competing phases."]}}